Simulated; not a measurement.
{"formula": "Th3PN6", "space_group": "Cmc2_1", "property": "relaxed structure and formation energy", "method": {"name": "r²SCAN", "program": "our DFT code", "known_error": "On compounds other than oxides and halides in our tests, it missed measured formation enthalpies by 0.06 eV per atom and volumes by 1.6% on average. Its competing phases and elements may have used any of our builds. Put on one zero, their energies agreed within 0.13 meV per atom in nine of ten, but about one magnetic run in fifty ended in another state."}, "notes": ["A learned potential took the relaxation's first steps, and DFT finished it. No distortion of lower symmetry was looked for, except any that an order of spins or orbitals brings, so the crystal may be unstable against one.", "The values with spin–orbit coupling rest on a further run, with no atom moved and the spins started along c. All the others leave it out. In our tests on ThN and ThTe, the coupling raised the formation energy by 0.01 eV per atom in our DFT code, but by 0.06 and 0.03 in VASP.", "The hull is built from a list of measured and predicted phases of these elements, in the same method. Most of those were relaxed by a learned potential and then loosely by DFT, which in a few left the potential's cell as it was.", "In our tests the cohesive energies of Th to Cm missed by up to 1 eV per atom.", "The states at the Fermi level are averaged over about 0.1 eV.", "A label such as Th1 counts that element's sites, in the structure's order.", "The formation energy is relative to fcc Th, black P (measured enthalpies usually start from red P or else from white P, which lies higher) and N₂ molecules.", "Our list of phases has no other structure of this formula, so none was compared.", "Thorium has no stable isotope, so this crystal is radioactive."], "caution": "Some of these results are doubtful; see the notes after them.", "values": {"formation_energy_eV_per_atom": -1.501, "energy_above_hull_meV_per_atom": 119, "cohesive_energy_eV_per_atom": 6.49, "band_gap_eV": 0.0, "states_at_fermi_level_per_eV_per_atom": 0.58, "unenhanced_sommerfeld_coefficient_mJ_per_K2_per_mol_of_atoms": 1.37, "density_g_per_cm3": 8.9, "volume_Å3_per_atom": 15.14, "magnetic_order": "ferromagnetic", "kind_of_order_is_decided_in_this_method": false, "net_moment_μB_per_formula_unit": 0.66, "formation_energy_with_spin_orbit_eV_per_atom": -1.506, "band_gap_with_spin_orbit_eV": 0.0, "dimensions_of_bonding": 3, "is_polar": true, "nearest_neighbours_Å": {"P–N": 1.65, "Th–N": 2.29}, "neighbours": {"Th1": "7 N at 2.36 to 2.68 Å", "Th2": "7 N at 2.29 to 2.79 Å", "P": "4 N (1 at 1.65, 1 at 1.66 and 2 at 1.67 Å)", "N1 and N3": "1 P at 1.65 to 1.67 Å and 3 Th at 2.43 to 2.68 Å", "N2": "1 P at 1.66 Å and 4 Th (2 at 2.74 and 2 at 2.79 Å)", "N4": "4 Th at 2.29 to 2.40 Å"}, "shortest_distances_of_other_pairs_Å": {"Th–Th": 3.64}, "lowest_mixture_of_other_formulas": [{"formula": "ThPN3", "space_group": "Cmcm", "share_of_atoms": 0.5, "formation_energy_eV_per_atom": -1.52, "structure_is_by_analogy": true}, {"formula": "Th3N4", "space_group": "R-3m", "share_of_atoms": 0.467, "formation_energy_eV_per_atom": -1.84, "structure_is_from": "the Materials Project"}, {"formula": "N2", "space_group": "Pa-3", "share_of_atoms": 0.033, "formation_energy_eV_per_atom": -0.016, "structure_is_from": "the Materials Project"}], "energy_above_that_mixture_meV_per_atom": 119}, "structure": {"cell": {"a": 9.3, "b": 11.759, "c": 5.537}, "sites": [["Th", "4a", 0, 0.1054, 0], ["Th", "8b", 0.1957, 0.3921, 0.0267], ["P", "4a", 0, 0.3077, 0.5731], ["N", "4a", 0, 0.2906, 0.2766], ["N", "4a", 0, 0.441, 0.6717], ["N", "8b", 0.1414, 0.2463, 0.7038], ["N", "8b", 0.1586, 0.0072, 0.2699]], "relaxed_in": "r²SCAN", "before_relaxation": {"source": "a calculated one from the Alexandria database", "space_group": "Cmc2_1", "cell": {"a": 9.327, "b": 11.79, "c": 5.548}, "sites": [["Th", "4a", 0, 0.1053, 0], ["Th", "8b", 0.1957, 0.392, 0.0269], ["P", "4a", 0, 0.3076, 0.5735], ["N", "4a", 0, 0.2912, 0.2755], ["N", "4a", 0, 0.441, 0.6743], ["N", "8b", 0.1416, 0.2458, 0.7048], ["N", "8b", 0.1586, 0.0072, 0.2697]]}}, "notes_on_the_results": {"notes": ["Through its 7 N, Th1 shares edges with 8 Th and 1 P, and corners with 2 Th and 1 P. Through its 7 N, Th2 shares a face with 1 Th, edges with 5 Th and 1 P, and corners with 5 Th and 3 P. Through its 4 N, P shares edges with 3 Th, and corners with 7 Th.", "The relaxed crystal is itself among the listed phases, one from Alexandria.", "The magnetic order is undecided, since the lowest states are too close to rank with confidence. DFT often gives a metal weak moments that the real one lacks, so this one's may not be real.", "Its states at the Fermi level have no value with spin–orbit coupling, since the ground state and the further runs with it and without it don't all have the same net moment, which may or may not be the coupling's doing.", "The moments vanish in a run with spin–orbit coupling, so the magnetic order that is given may exist only without it."]}, "run_times": {"relaxation_and_ground_state": ["The learned potential PET-MAD, first guess at the structure, which DFT may not use (20 atoms): 16 s on 4 vCPUs (Intel Xeon).", "Our DFT code, r²SCAN single point, 13 runs (20 atoms): from 29 s (120 k-points, light settings) to 3.4 min (120 k-points, spin-polarised, light settings) on 4 vCPUs, summing to 19 min.", "Our DFT code, r²SCAN single point (20 atoms, 288 k-points, spin-polarised): 4 s on one H100 GPU.", "Our DFT code, r²SCAN relaxation (20 atoms, 120 k-points, spin-polarised, 6 steps): 2.0 min on 4 vCPUs (Intel Xeon 6975P-C).", "Our DFT code, r²SCAN single point with band energies, 2 runs (20 atoms, 288 k-points, spin-polarised): 37 s (bands at 26 k-points) and 54 s (bands at 150 k-points) on 16 vCPUs (AMD EPYC).", "Our DFT code, r²SCAN single point with band energies (20 atoms, 288 k-points, bands at 29 k-points, spin-polarised): 3.0 min on 4 vCPUs (Intel Xeon 6975P-C).", "Our DFT code, r²SCAN single point with density of states (20 atoms, 64 k-points, 512-point k-mesh for the density of states, spin-polarised): 6.7 min on 4 vCPUs (AMD EPYC 7571).", "Our DFT code, r²SCAN+SOC single point with density of states (20 atoms, 64 k-points, 512-point k-mesh for the density of states): 1.9 min on 16 vCPUs (Intel Xeon 6975P-C).", "Together these used 3.0 vCPU-hours and 4 s of an H100."]}}